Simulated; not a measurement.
{"formula": "Ba3Pa2O5N2", "space_group": "I4/mmm", "property": "band gap", "method": {"name": "HSE06, without phonons or spin–orbit coupling, but for the values that name the coupling", "program": "dft", "known_error": "In our three tests on gaps that end in an empty f level, HSE06 without spin–orbit coupling lay 0 to 1.1 eV above the measured optical gap."}, "notes": ["The change that spin–orbit coupling makes to the gap is from HSE06 made self-consistent with it.", "Coordinates of k are in the reciprocal axes of the conventional cell.", "The remaining notes are on the crystal's structure and ground state.", "Few compounds of Pa have been made, so a missing competing phase is likelier than usual."], "structure": {"cell": {"a": 4.458, "c": 22.428}, "sites": [["Ba", "2a", 0, 0, 0], ["Ba", "4e", 0, 0, 0.1909], ["Pa", "4e", 0, 0, 0.4006], ["O", "2b", 0, 0, 0.5], ["O", "8g", 0, 0.5, 0.0905], ["N", "4e", 0, 0, 0.3087]], "relaxed_in": "r²SCAN", "starting_structure": "a calculated one from the Alexandria database"}, "values": {"band_gap_eV": 3.35, "gap_type": "direct", "valence_top_at": "zone-boundary point k = (0, 0, 1)", "conduction_bottom_at": "zone-boundary point k = (0, 0, 1)", "least_direct_gap_eV": 3.35, "band_gap_with_spin_orbit_eV": 3.12, "least_direct_gap_with_spin_orbit_eV": 3.12}, "ground_state": {"method": "r²SCAN", "program": "dft", "energy_above_hull_meV_per_atom": 56, "band_gap_eV": 2.44, "band_gap_with_spin_orbit_eV": 2.17, "magnetic_order": "none"}, "run_times": {"this_property": ["HSE06 single point with band energies, 2 runs (12 atoms): 51 s (25 k-points, bands at 1 k-point) and 2.3 min (49 k-points, bands at 5 k-points) on 16 vCPUs (Intel Xeon).", "HSE06+SOC single point with band energies (12 atoms, 25 k-points, bands at 1 k-point): 3.0 min on 16 vCPUs (Intel Xeon).", "Together these used 98 vCPU-minutes."]}}